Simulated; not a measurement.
{"property": "adsorption energy beyond DFT", "adsorbate": "H", "adsorbate_name": "hydrogen atom", "adsorbate_formula": "H", "surface": "bare cubic TaN(100), distorted", "series": ["Adsorption of single atoms on bare cubic TaN(100), distorted, changing the element", "Adsorption of H on the bare (100) faces of cubic nitrides and carbides, changing the compound"], "definition": "The energy of the slab with one adsorbate, less those of the relaxed clean slab and the free adsorbate, so that a negative one means binding. It has no zero-point, thermal or spin–orbit term.", "slab": "The slab was cut from the bulk crystal, with 3 atomic layers. The lowest is held at the bulk's places. The best arrangements from annealing with the learned potential PET-MAD-S were at most 0.01 eV lower in DFT. Its cell has 48 Ta and 48 N, and one adsorbate on one side, which is 0.65 per nm².", "structures": "A value beyond DFT is from single points on r²SCAN+rVV10's lattice and structures, and not at its own minimum. The structure with the adsorbate is the lowest found in which it stays whole, from poses that learned potentials proposed. It is bonded to 1 Ta of the surface.", "methods": {"RPA": "Exact exchange and the RPA's correlation on PBEsol's orbitals, with PAW, cutoffs of 570 eV for the orbitals and 200 eV for the response, and the DFT code's own corrections for that cutoff and for the mesh. It takes the whole slab, without spin, in a cell 20 Å high, with a shifted 2×2 mesh, and the free adsorbate in a box, spin-polarised, with 1 unpaired electron. The slab has Fermi–Dirac smearing of 0.1 eV.", "the functionals": "Plane-wave PAW DFT, with a dipole correction and Gaussian smearing of 0.2 eV, extrapolated to none. r²SCAN+rVV10 relaxed the slabs at a cutoff of 570 eV with a Γ-centred 3×3 mesh. rev-vdW-DF2, vdW-DF2 and RPBE each relaxed the lowest structure and its references again, with no search of its own (so a looser form may be lower in it) and with the slab scaled to its own lattice, at 510 eV (570 for vdW-DF2). The free adsorbate is in a box, at Γ with 0.01 eV of smearing. The DFT code's cutoffs are the middle of a smooth edge, and its single points have its search for lower electronic states. The slab's runs have no spin, and that with the adsorbate was tested for a magnetic state."}, "known_errors": {"beyond DFT": "This sort of face and adsorbate is unchecked against measurements. In tests of convergence alone, a finer mesh or a higher response cutoff moved the RPA by 0.01 eV (1%) on average.", "the functionals": "Against 5 measured energies of small molecules on RuO₂, IrO₂ and TiN, r²SCAN+rVV10 failed our check. It missed them by 0.47 eV on average (41% of their mean), mostly binding too strongly. The other methods' errors in the energies were 31% in rev-vdW-DF2, 17% in vdW-DF2 and 36% in RPBE. Against the RPA on its own structures, on Cu, Ru, Mo and TiN, r²SCAN+rVV10 bound molecules more strongly by 0.42 eV on average (44%, in 38 cases), and atoms and radicals by 0.45 eV (12%, in 17). rev-vdW-DF2 did so by 21% and 13%. In 70 random cases, two searches that were at least as thorough as this one differed by over 0.05 eV in five (by up to 1.2 eV, or about 50%), and in a sixth only one of them found a minimum with the molecule whole. So a lower structure is missed in a few per cent or more. In 25 cases, 1.3 to 2 times the area moved the energy by 0.02 eV on average (1%), and 0.19 at most. On ten metallic faces two more held layers moved CO's and O's energies by 0.06 eV on average (2%), and by 0.13 at most. "}, "notes": ["Real cubic TaN has vacancies. This perfect, thin slab distorts, which lifts one top N in four and lowers the energy by about 0.17 eV for each top Ta. That pattern is this cell's, not a measured one, and an adsorbate can change it.", "The energies here count from a higher, metastable form."], "doubts": ["Some of these results are doubtful; see the notes after them."], "adsorption_energy_eV": {"RPA": -2.75, "r²SCAN+rVV10": -2.89, "rev-vdW-DF2": -2.89, "vdW-DF2": -2.95, "RPBE": -2.64}, "agreement": "All the methods agree on the sign.", "structure": {"about": "In Å, from the slab's nearest atom, with z along the outward normal.", "cell_ang": [[12.409, 0.0, 0.0], [0.0, 12.409, 0.0], [0.0, 0.0, 22.0]], "adsorbate": ["H 0.11 -0.08 1.78"], "nearest_atoms_of_the_slab": ["Ta 0.00 0.00 0.00", "N -1.59 -1.47 0.26", "N 1.65 -1.48 -0.07", "N -1.46 1.67 0.13", "N 1.62 1.65 -0.06", "Ta -0.04 -2.91 -0.18", "Ta -2.96 0.11 -0.20", "Ta 3.29 0.20 -0.17", "Ta -0.07 3.32 -0.17", "N 0.03 0.24 -2.34"]}, "notes_on_the_results": {"doubts": ["An atom of the slab more than 5 Å from the adsorbate moved by 0.6 Å, so the value may depend on the size of the cell."]}, "run_times": ["the RPA on PBEsol's orbitals, in the DFT code, 2 runs (96 to 97 atoms): 351 to 545 s each on one H200.", "the RPA on PBEsol's orbitals, for the free adsorbate, in the DFT code (1 atoms): 11 s on one H100."]}